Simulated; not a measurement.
{"formula": "Ag2InGaTe4", "space_group": "I-4", "property": "Seebeck coefficient against doping and temperature", "of": {"carriers": "electrons"}, "method": {"name": "Boltzmann equation at a constant relaxation time, on HSE06's bands with spin–orbit coupling, as our own script fitted them to its levels and r²SCAN's", "program": "The DFT code and BoltzTraP2 26.3.1", "known_error": "In our tests on 16 doped crystals with gaps under 1 eV in r²SCAN, it missed 66 measured coefficients by 20 μV/K in the median, and nine in ten by under 70."}, "notes": ["BoltzTraP2 interpolated the bands from 193 k-points that symmetry leaves distinct, and misses further points near the edges by about 1 meV.", "Each mass is that of one parabolic band with as many electrons and the same conductivity or Seebeck coefficient.", "The values without an axis are for grains of all orientations side by side.", "While one sign of carrier conducts, the coefficient depends on how the relaxation time changes with energy, and not on its length. The second set of values has scattering in proportion to the density of states, which in doped crystals missed measurements by more, nearly always falling short, and sometimes had the wrong sign.", "Doping only moves the Fermi level in the static crystal's bands, which is crude at 10²¹ per cm³. Phonon drag and polarons are left out, and whether the crystal can be so doped or so heated isn't calculated.", "The remaining notes are on the crystal's structure and ground state.", "r²SCAN+rVV10 puts Cu's and Ag's filled d levels too high, so such a compound's gap is typically 0.6 to 1.1 eV too narrow, and can close.", "With spin–orbit coupling a gap in r²SCAN+rVV10 is usually too narrow, so it needn't be nearer the real one than the gap without."], "caution": "Some of these results are doubtful; see the notes after them.", "values": {"net_doping_per_cm3": [1e+18, 1e+19, 1e+20, 1e+21], "seebeck_coefficient_microvolt_per_K": {"300 K": [-194, -63, null, null], "600 K": [-285, -120, -54, null], "900 K": [-347, -172, -93, null]}, "seebeck_coefficient_with_scattering_by_density_of_states_microvolt_per_K": {"300 K": [-142, -26, null, null], "600 K": [-221, -62, 23, null], "900 K": [-274, -98, 17, null]}, "seebeck_coefficient_by_axis_microvolt_per_K": {"a": {"300 K": [-194, -64, null, null], "600 K": [-285, -120, -56, null], "900 K": [-348, -173, -97, null]}, "c": {"300 K": [-194, -63, null, null], "600 K": [-284, -119, -50, null], "900 K": [-345, -170, -83, null]}}, "conductivity_over_relaxation_time_1e18_per_ohm_m_s": {"300 K": [0.28, 2.3, null, null], "600 K": [0.24, 2.1, 11, null], "900 K": [0.21, 1.9, 10, null]}, "conductivity_over_relaxation_time_by_axis_1e18_per_ohm_m_s": {"a": {"300 K": [0.28, 2.3, null, null], "600 K": [0.24, 2.1, 11, null], "900 K": [0.21, 1.9, 11, null]}, "c": {"300 K": [0.28, 2.3, null, null], "600 K": [0.25, 2.1, 11, null], "900 K": [0.21, 1.9, 10, null]}}, "undoped_seebeck_coefficient_microvolt_per_K": {"600 K": -512, "900 K": -329}, "undoped_seebeck_coefficient_with_scattering_by_density_of_states_microvolt_per_K": {"600 K": -783, "900 K": -522}, "undoped_seebeck_coefficient_by_axis_microvolt_per_K": {"a": {"600 K": -518, "900 K": -332}, "c": {"600 K": -499, "900 K": -325}}, "undoped_conductivity_over_relaxation_time_1e18_per_ohm_m_s": {"600 K": 0.00031, "900 K": 0.012}, "undoped_conductivity_over_relaxation_time_by_axis_1e18_per_ohm_m_s": {"a": {"600 K": 0.00031, "900 K": 0.012}, "c": {"600 K": 0.00032, "900 K": 0.012}}, "undoped_carriers_of_each_sign_per_cm3": {"600 K": 1000000000000000.0, "900 K": 4.5e+16}, "fermi_level_above_the_conduction_band_bottom_eV": {"300 K": [0.02, 0.16, null, null], "600 K": [-0.03, 0.14, 0.49, null], "900 K": [-0.11, 0.1, 0.44, null]}, "conductivity_mass_in_electron_masses": {"300 K": [0.1, 0.12, null, null], "600 K": [0.12, 0.13, 0.25, null], "900 K": [0.13, 0.15, 0.27, null]}, "seebeck_mass_in_electron_masses": {"300 K": [0.091, 0.1, null, null], "600 K": [0.097, 0.1, 0.2, null], "900 K": [0.11, 0.12, 0.24, null]}, "highest_power_factor_over_relaxation_time_1e10_W_per_m_K2_s": {"300 K": 1.1, "600 K": 3.6, "900 K": 12}, "doping_at_that_power_factor_per_cm3": {"300 K": 2e+18, "600 K": 1e+20, "900 K": 1e+20}, "seebeck_coefficient_at_that_power_factor_microvolt_per_K": {"300 K": -138, "600 K": -55, "900 K": -95}, "with_a_coefficient_of_at_least_100_microvolt_per_K": {"highest_power_factor_over_relaxation_time_1e10_W_per_m_K2_s": {"600 K": 3.1, "900 K": 6.5}, "doping_at_that_power_factor_per_cm3": {"600 K": 7e+18, "900 K": 5e+19}, "seebeck_coefficient_at_that_power_factor_microvolt_per_K": {"600 K": -138, "900 K": -100}}, "gap_of_these_bands_eV": 0.93}, "structure": {"cell": {"a": 6.398, "c": 12.418}, "sites": [["Ag", "2a", 0, 0, 0], ["Ag", "2c", 0, 0.5, 0.25], ["In", "2b", 0, 0, 0.5], ["Ga", "2d", 0, 0.5, 0.75], ["Te", "8g", 0.2373, 0.2573, 0.8697]], "relaxed_in": "r²SCAN+rVV10", "starting_structure": "a calculated one from the Materials Project"}, "ground_state": {"method": "r²SCAN+rVV10", "program": "dft", "energy_above_hull_meV_per_atom": 2, "magnetic_order": "none"}, "notes_on_the_results": {"notes": ["The bands are r²SCAN's, corrected by a fit to HSE06's own levels at 35 k-points. Near the edges the fit misses a point that is left out of it by about 2 meV, on average.", "The bands have a gap of 0.93 eV, against a gap of 0.52 eV in r²SCAN with spin–orbit coupling. HSE06 was made self-consistent on a thin k-mesh, which can widen a narrow gap by about 0.05 eV.", "Within 0.3 eV of their bottom, the conduction bands have minima at Γ (one valley).", "The undoped values hang on the gap, and the coefficient above all on the assumption that electrons and holes have the same relaxation time. At 600 and 900 K they hold only for a perfect crystal, since a real one's defects can outnumber so few carriers. At 300 K the gap is too wide for the sums to give them.", "A null Seebeck coefficient at one doping is where the Fermi level would lie over 0.5 eV beyond the gap, which wasn't calculated.", "The highest power factor is sought among the dopings of 10¹⁷ to 10²¹ per cm³ that give the coefficient the carriers' own sign, and leave the Fermi level within 0.5 eV of the gap. At 600 and 900 K it is still rising at one of those limits. At 600 and 900 K its coefficient is under 100 μV/K in size, so the carriers' own conduction of heat would leave a poor thermoelectric."]}, "run_times": {"this_property": ["r²SCAN single point, 2 runs (8 atoms): 10 s (36 k-points) and 18 s (144 k-points) on 4 vCPUs (AMD EPYC).", "r²SCAN single point with band energies, 2 runs (8 atoms, 5×5×5 k-mesh): 13 s (bands at 3 k-points) and 27 s (bands at 80 k-points) on 4 vCPUs (AMD EPYC).", "r²SCAN+SOC single point with band energies, 5 runs (8 atoms, 75 k-points): from 15 s (bands at 5 k-points) to 45 s (bands at 95 k-points) on 16 vCPUs (AMD EPYC), summing to 2.5 min.", "Gaussian-process model of a hybrid's correction to the bands, 3 runs: 1 s each on 4 vCPUs (AMD EPYC), summing to 3 s.", "HSE06+SOC single point with band energies, 2 runs (8 atoms, 16 k-points, light settings): 3.0 min (bands at 12 k-points) and 3.9 min (bands at 18 k-points) on 16 vCPUs (AMD EPYC).", "BoltzTraP2, band interpolation and Boltzmann transport (8 atoms, 10 bands, 193 irreducible k-points): 9 s on 4 vCPUs (AMD EPYC).", "BoltzTraP2, band interpolation and search for valleys (8 atoms, 10 bands, 193 irreducible k-points): 9 s on 4 vCPUs (AMD EPYC).", "Together these used 2.6 vCPU-hours."]}}